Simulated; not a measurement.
{"formula": "BeSiAs2", "space_group": "I-42d", "property": "second-order optical susceptibility", "method": {"name": "r²SCAN perturbation theory to third order, for the electrons at low frequency with the ions held", "program": "The DFT code, with our own scripts for the figures over directions", "known_error": "In our tests on CdTe, ZnGeP₂, GaAs and ZnO, whose gaps in r²SCAN are under 1.5 eV, the largest entries were 1.2, 1.2, 1.35 and 3.2 times those measured with infrared light (ZnO's by Zu et al., arXiv:2304.14532), and a smaller entry was far rougher."}, "notes": ["The response has local fields but no excitons, and keeps r²SCAN's own gap, which is about 1.3 eV on its k-mesh, though a mesh can miss the band edges.", "d is half of χ⁽²⁾, in Voigt's notation with x, y and z along a, b and c. Symmetry, and Kleinman's at low frequency, gives the entries that aren't listed, and all change sign in the inverted crystal.", "A powder's d is Kurtz and Perry's root mean square over orientations, which ignores phase matching. The largest d is a size, without its sign.", "A direction in square brackets is a lattice vector's.", "The remaining notes are on the crystal's structure and ground state.", "The gap in r²SCAN is typically 20 to 30% too narrow, by our tests."], "values": {"powder_d_pm_per_V": 23.1, "largest_d_with_pump_and_harmonic_polarised_alike_pm_per_V": 31.5, "light_polarised_for_that_d": "along [221]", "d_pm_per_V": {"d14": 27.3}, "refractive_indices_for_light_polarised": {"across c": 3.099, "along c": 3.115}, "miller_ratio_pm_per_V": 0.036}, "structure": {"cell": {"a": 5.334, "c": 10.645}, "sites": [["Be", "4a", 0, 0, 0], ["Si", "4b", 0, 0, 0.5], ["As", "8d", 0.2331, 0.25, 0.125]], "relaxed_in": "r²SCAN", "starting_structure": "a calculated one from the Materials Project"}, "ground_state": {"method": "r²SCAN", "program": "dft", "energy_above_hull_meV_per_atom": 0, "magnetic_order": "none"}, "notes_on_the_results": {"notes": ["Miller's ratio is the powder's d over the cube of the mean linear susceptibility. The run bounds its own numerical error at 0.50 pm/V in an entry of d."]}, "run_times": {"this_property": ["r²SCAN DFPT Raman tensors and χ⁽²⁾ with their ground state (8 atoms, 5×5×5 k-mesh, 640-point non-uniform k-mesh for the field's response in a reduced basis): 25 min on 16 vCPUs (AMD EPYC)."]}}